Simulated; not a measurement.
{"formula": "Ti3TcRh2", "space_group": "P4/mmm", "property": "Bader charges", "method": {"name": "r²SCAN, with Bader's analysis of the density", "program": "our DFT code", "known_error": "In our tests on over 100 crystals, our DFT code's and VASP's mean charges of an element differed by 0.01 e in the median, and by about 0.3 e at most, in perchlorates, where our DFT code's match a calculation with all the electrons."}, "notes": ["Sites are numbered by element in the order of the structure's list, and are given only where an element's atoms differ by 0.05 e or more.", "A Bader charge is not an oxidation state: in a salt it's usually smaller, and in an alloy it also counts how the atoms share the space.", "Our own script averages the atoms' charges, and gives any maximum of the density on a bond between two like atoms of a non-metal or metalloid to those atoms.", "Electrons between the atoms, as in an electride, count as an atom's unless the density has a maximum there."], "values": {"mean_charges_e": {"Ti": 1.41, "Tc": -1.37, "Rh": -1.43}, "charges_of_unlike_sites_e": {"Ti1": 1.49, "Ti2": 1.37}, "mean_basin_volumes_Å3": {"Ti": 9.5, "Tc": 19.8, "Rh": 20.1}}, "structure": {"cell": {"a": 3.106, "c": 9.161}, "sites": [["Ti", "1a", 0, 0, 0], ["Ti", "2g", 0, 0, 0.3397], ["Tc", "1d", 0.5, 0.5, 0.5], ["Rh", "2h", 0.5, 0.5, 0.1624]], "relaxed_in": "r²SCAN", "starting_structure": "a calculated one from the Open Quantum Materials Database"}, "ground_state": {"method": "r²SCAN", "program": "our DFT code", "energy_above_hull_meV_per_atom": 5, "magnetic_order": "none"}, "run_times": {"this_property": ["Our DFT code, r²SCAN single point with Bader charges (6 atoms, 968 k-points): 36 s on 4 vCPUs (Intel Xeon)."]}}